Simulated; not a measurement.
{"formula": "RbLaIn2Br6", "space_group": "R3", "property": "band gap", "method": {"name": "HSE06, without phonons or spin–orbit coupling, but for the values that name the coupling", "program": "dft", "known_error": "In our tests on 31 oxides and halides of Zn, Cd, Ga, In, Ge, Sn or Sb, HSE06's gap was nearly always narrower than the measured one, by 0.55 eV on average."}, "notes": ["HSE06's band edges were sought on its k-mesh, at points where the ground state's bands lie at or near their edges, and where its own levels pointed to a narrower gap. So a place that symmetry doesn't fix is usually taken from those bands, and is only rough.", "Coordinates of k are in the reciprocal axes of the conventional cell."], "caution": "The crystal's structure or ground state is in some doubt; see the notes after the results.", "values": {"band_gap_eV": 3.89, "gap_type": "indirect", "valence_top_at": "Γ", "conduction_bottom_at": "near k = (0.57, −0.4, 0.89)", "least_direct_gap_eV": 4.11, "least_direct_gap_at": "near k = (0.57, −0.4, 0.89)", "band_gap_with_spin_orbit_eV": 3.8}, "structure": {"cell": {"a": 8.403, "c": 18.685}, "sites": [["Rb", "3a", 0, 0, 0], ["La", "3a", 0, 0, 0.4704], ["In", "3a", 0, 0, 0.2449], ["In", "3a", 0, 0, 0.765], ["Br", "9b", -0.0029, 0.394, 0.2094], ["Br", "9b", 0.0187, 0.747, 0.3645]], "relaxed_in": "r²SCAN+rVV10", "starting_structure": "a calculated one from the Alexandria database"}, "ground_state": {"method": "r²SCAN+rVV10", "program": "dft", "energy_above_hull_meV_per_atom": 86, "band_gap_eV": 3.2, "magnetic_order": "none"}, "notes_on_the_results": {"notes": ["The gap with spin–orbit coupling is HSE06's, less the 0.09 eV that the coupling takes from the gap in r²SCAN on this structure.", "The remaining notes are on the crystal's structure and ground state.", "The crystal's relaxation moved far from the starting structure."]}, "run_times": {"this_property": ["HSE06 single point with band energies (10 atoms, 16 k-points, bands at 3 k-points): 24 s on 16 vCPUs (Intel Xeon).", "r²SCAN single point, 2 runs (10 atoms): 8 s (3×3×3 k-mesh) and 12 s (98 k-points) on 4 vCPUs (Intel Xeon).", "r²SCAN single point with band energies, 2 runs (10 atoms, 3×3×3 k-mesh): 14 s (bands at 18 k-points) and 26 s (bands at 47 k-points) on 4 vCPUs (Intel Xeon).", "r²SCAN+SOC single point with band energies (10 atoms, 3×3×3 k-mesh, with a search for the band edges over many further k-points): 38 s on 16 vCPUs (Intel Xeon).", "Together these used 21 vCPU-minutes.", "Of these, the runs added for a study of the band edges with spin–orbit coupling (methods run: r²SCAN, r²SCAN+SOC) used 14 vCPU-minutes.", "A calculation may also rest on runs that weren't added for it."]}}